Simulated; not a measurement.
{"formula": "La4Ge5Si2", "space_group": "P2/m", "property": "orbital make-up of the electronic states", "method": {"name": "r²SCAN, with Löwdin's projections of the states", "program": "our DFT code", "known_error": "In our tests on 61 crystals, our DFT code and VASP agreed within 0.05 eV on a centre and 1 point on a share nine times in ten, but another choice of orbitals often changes a share by 10 to 60% of itself, and typically moves a centre by 0.1 eV, or by 0.3 for an early metal's d and 0.7 for a metal's p."}, "notes": ["Our DFT code projects the states on free atoms' orbitals, made orthogonal by Löwdin's method, and our own script averages over energy, so counts and shares are approximate.", "A shell's centre is the mean energy of the middle 80% of its filled states, over all its element's atoms, and its marks are the means around their 10% and 90% points. Its count includes its share of the bonds, so a formally empty shell has one too.", "Energies are from the Fermi level, and states are counted down to −12 eV, or −17 for La 5d, Ge 4s, Ge 4p and Si 3p. A shell may have gaps between its marks, so its centre is a mean and needn't be a level. Weight in a distant band can pull a mark far out, and the centre too.", "Densities of states are of both spins, and are converged to about 5%, except beside narrow peaks and in dips. Those at the Fermi level are averaged over about 0.1 eV, so beside a steep edge they take in its tail.", "The rest of the states lies in shells that aren't named, such as most elements' outer s, or in no orbital, as between the atoms. Most metals' empty p shells aren't projected on, so their neighbours' counts and shares take in part of that weight.", "The d shell of La is wide enough to take in part of the neighbours' states, so its weight in the filled states and at the Fermi level can be too high.", "The f shell of La is empty in the free atom, so its count is mixed in from other states, and its weight in the filled states and at the Fermi level depends much on the projection."], "values": {"filled_shells": {"La 5d": {"electrons_per_atom": 2.2, "centre_eV": -2.44, "lower_mark_eV": -8.2, "upper_mark_eV": -0.5}, "La 4f": {"electrons_per_atom": 0.2, "centre_eV": -1.63, "lower_mark_eV": -5.6, "upper_mark_eV": -0.2}, "Ge 4s": {"electrons_per_atom": 1.4, "centre_eV": -8.37, "lower_mark_eV": -10.6, "upper_mark_eV": -3.5}, "Ge 4p": {"electrons_per_atom": 2.6, "centre_eV": -2.81, "lower_mark_eV": -6.9, "upper_mark_eV": -1.0}, "Si 3p": {"electrons_per_atom": 2.7, "centre_eV": -3.64, "lower_mark_eV": -8.4, "upper_mark_eV": -1.4}}, "states_at_the_fermi_level_per_eV_per_atom": 0.4, "mean_states_per_eV_per_atom_in_ranges_from_the_fermi_level": {"−1.5 to 0 eV": 0.44, "−0.3 to 0 eV": 0.36, "0 to 0.3 eV": 0.48, "0 to 1.5 eV": 0.58}, "shares_at_the_fermi_level_percent": {"La 5d": 34, "Ge 4p": 33, "La 4f": 11, "Si 3p": 8, "Ge 4s": 7, "the rest": 8}, "states_at_the_fermi_level_per_eV_per_atom_of_its_element": {"La 5d": 0.38, "La 4f": 0.12, "Ge 4s": 0.058, "Ge 4p": 0.29, "Si 3p": 0.18}}, "structure": {"cell": {"a": 7.125, "b": 4.519, "c": 8.154, "beta": 90.17}, "sites": [["La", "2m", 0.2488, 0, 0.6217], ["La", "2m", 0.2674, 0, 0.1309], ["Ge", "1b", 0, 0.5, 0], ["Ge", "2n", 0.0668, 0.5, 0.3498], ["Ge", "2n", 0.3862, 0.5, 0.8754], ["Si", "2n", 0.4121, 0.5, 0.3767]], "relaxed_in": "r²SCAN", "starting_structure": "a calculated one from the Alexandria database"}, "ground_state": {"method": "r²SCAN", "program": "our DFT code", "energy_above_hull_meV_per_atom": 24, "magnetic_order": "none"}, "notes_on_the_results": {"notes": ["Within 1.5 eV of the Fermi level the density of states, per eV and atom and averaged over about 0.1 eV, is highest (0.90) at the upper end of that range. Within 1.5 eV of the Fermi level it is lowest (0.30) at −0.55 eV."]}, "run_times": {"this_property": ["Our DFT code, r²SCAN single point with density of states (11 atoms, 200 k-points, 1,080-point k-mesh for the density of states): 38 s on 16 vCPUs (AMD EPYC)."]}}